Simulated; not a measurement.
{"property": "migration barrier, by several methods", "host": "Al2O3", "host_structure": "corundum", "defect": "interstitial Co", "charge": 1, "unpaired_electrons": 2, "definition": "The highest point of the lowest path that was found on which the guest can travel without end in at least one direction, counted from the defect's lowest form (a form is a relaxed local minimum), at a fixed charge and spin. As for diffusion in equilibrium, the path needn't pass through that form, though a guest that starts there has to get out of it first. The guest may take a host atom's site while that atom stays beside it (within 3.3 Å for the lowest form, unless the path has a lower one, and about 4.7 Å on the way, or 0.3 Å more in the larger cell). It leaves out the energy to form the defect, and any trapping at others. That path is r²SCAN's, for travel within the (0 0 1) plane. A rough first look in r²SCAN tried the charges +3, +2, +1 and 0. This one was taken as the lowest of those over part of the gap. It needn't be the stable one at a given Fermi level.", "in_every_method": "The structures are r²SCAN's, in fixed supercells on the host's r²SCAN lattice, and the other methods' values are at those. A method shares the doubts of those that it builds on. There is no zero-point, thermal or spin–orbit term, and the two functionals have no added dispersion term. The number of unpaired electrons is held. A charged cell has a uniform background, and no correction, which would nearly cancel in a barrier.", "check_against_measurements": "The only measured barriers of interstitials in oxides were of H, Li and He in TiO₂, SnO₂ and In₂O₃. The methods agreed far better with each other than with those. The search can miss a lower form or path, which no later method would mend, and a measured barrier can include trapping or be along a harder direction.", "methods": [{"method": "r²SCAN", "program": "dft", "how": "Plane-wave PAW DFT, on the host's r²SCAN lattice, with the supercell fixed and all atoms free. Forms were relaxed from many starts and joined by climbing-image elastic bands, in r²SCAN at 420 eV, in 80 sites with one mean-value k-point. The search then went on from its low forms and hops in 270 sites with the Γ point. In all it took 87 relaxations and 63 bands in r²SCAN. r²SCAN's barrier is from single points on the deciding structures, at 520 eV with one mean-value k-point. Those runs were made earlier, and aren't among the times below.", "known_error": "It missed 5 measured barriers in oxides by 0.42 eV on average (at worst 1.16 too low).", "barrier_eV": 3.02}, {"method": "HSE06", "program": "dft", "how": "r²SCAN's value, plus the change from r²SCAN to HSE06 in self-consistent single points, in 80 sites at 520 eV with one mean-value k-point.", "known_error": "It missed 5 measured barriers in oxides by 0.44 eV on average (at worst 1.17 too low).", "doubts": ["Some of these results are doubtful; see the notes after them."], "barrier_eV": 2.95, "notes_on_the_results": {"doubts": ["In earlier runs, with structures that HSE06 relaxed itself, its barrier was 2.82 eV, so r²SCAN's may not suit this or the later methods."]}}, {"method": "RPA+ on r²SCAN's orbitals", "program": "dft", "how": "r²SCAN's value, plus the change from r²SCAN to exact exchange with random-phase correlation and a local short-range correction, evaluated once on r²SCAN's orbitals. That is for the whole cell of 80 sites at 500 eV, without the cores' correlation, at the one k-point (½, ½, 0).", "known_error": "It missed 5 measured barriers in oxides by 0.47 eV on average (at worst 1.16 too low). Another k-point moved its change by up to 0.24 eV in a test with a small gap, and by 0.03 or less in four others.", "barrier_eV": 3.11, "each_run_with_its_scf": ["8.5 minutes on 32 vCPUs, with 17 GiB", "8.0 minutes on 32 vCPUs, with 17 GiB"]}, {"method": "RPA+ on HSE06's orbitals", "program": "dft", "how": "HSE06's value, plus the change from HSE06 to exact exchange with random-phase correlation and a local short-range correction, evaluated once on HSE06's orbitals. That is for the whole cell of 80 sites at 500 eV, without the cores' correlation, at the one k-point (½, ½, 0).", "known_error": "It missed 5 measured barriers in oxides by 0.47 eV on average (at worst 1.16 too low). Other k-points moved its change by up to 0.05 eV in five hops in Si and Ge.", "barrier_eV": 3.12, "each_run_with_its_scf": ["11.3 minutes on 32 vCPUs, with 26 GiB", "10.2 minutes on 32 vCPUs, with 26 GiB"]}, {"method": "CCSD(T) embedded in RPA+", "program": "dft", "how": "The value in RPA+ on HSE06's orbitals, plus the change when coupled cluster with singles, doubles and perturbative triples replaces it for a region around the defect, in the same cell and at the same k-point. It keeps about 8 to 11 virtual natural orbitals for each occupied one, with an MP2 correction for more. The rest of the crystal stays in RPA+.", "known_error": "It missed 5 measured barriers in oxides by 0.46 eV on average (at worst 1.13 too low). A larger region or more virtual orbitals moved it by up to 0.03 eV in five simple closed-shell hops.", "why_null": "It wasn't run, since a region of whole shells, with all the nearest neighbours of the atoms that change, would have over about 33 occupied orbitals, the limit that was set for these machines' memory.", "barrier_eV": null}], "structures": {"about": "r²SCAN's places in the smaller cell, in Å, of the atoms near the change, at the minimum and then at the saddle, where like atoms are paired by nearness. The saddle needn't lie beside the minimum, so the arrows needn't show a single hop, and an atom's periodic image may be nearer to the guest than the place that is shown.", "unit_cell_ang": [[4.759, 0.0, 0.0], [-2.379, 4.121, 0.0], [0.0, 0.0, 12.995]], "supercell_ang": [[4.759, 8.242, 0.0], [-4.759, 8.242, 0.0], [0.0, -5.495, 8.663]], "atoms": ["Co 0.00 0.00 0.00 → -0.71 0.30 0.14", "Al -2.42 1.40 -0.25 → -2.42 1.42 -1.79", "O -4.05 1.49 -1.08 → -4.07 1.46 -1.12", "O -1.70 -0.08 -1.13 → -1.71 -0.17 -1.35", "O -1.45 2.74 -1.08 → -1.45 2.77 -1.11", "O -0.92 1.43 1.13 → -0.70 1.62 1.45", "O -3.11 2.64 1.08 → -3.13 2.71 1.20", "O -3.09 0.12 1.08 → -3.06 0.03 1.16", "O -3.11 2.85 -3.24 → -3.07 2.70 -3.13", "O -0.78 -1.52 1.13 → -0.77 -1.52 1.07", "O 0.78 1.52 -1.13 → 0.72 1.47 -1.09", "O 0.92 -1.43 -1.13 → 0.91 -1.40 -1.12", "O 1.70 0.08 1.13 → 1.67 0.12 1.13", "O -0.72 1.28 -3.30 → -0.85 1.31 -3.17", "O -3.30 0.00 -3.25 → -3.24 0.08 -3.20", "Al 0.00 0.00 -2.18 → 0.06 -0.07 -2.08", "Al 0.00 0.00 2.18 → 0.11 0.06 2.18", "Al -2.42 -1.40 0.25 → -2.48 -1.40 0.26", "Al -2.39 1.38 -4.10 → -2.37 1.37 -4.31", "Al 0.00 2.79 0.25 → -0.03 2.81 0.30", "Al -2.39 1.39 2.41 → -2.37 1.41 2.26", "Al -4.76 2.75 0.24 → -4.63 2.70 0.27", "Al -2.38 4.11 -1.92 → -2.38 4.18 -1.91", "Al 0.00 -2.79 -0.25 → -0.01 -2.78 -0.24", "Al 2.42 1.39 -0.25 → 2.39 1.40 -0.23", "Al 2.42 -1.40 0.25 → 2.38 -1.36 0.27", "Al -4.77 0.00 -1.92 → -4.83 -0.03 -1.90", "Al -4.76 2.75 -2.41 → -4.84 2.75 -2.39", "Al 0.01 2.76 -2.41 → 0.03 2.79 -2.39", "Al -2.39 -1.37 -2.41 → -2.37 -1.45 -2.46", "O -4.02 3.99 -1.08 → -4.02 3.99 -1.09", "O -3.85 -1.38 -1.08 → -3.86 -1.38 -1.09", "O -1.47 0.02 3.30 → -1.40 0.04 3.30", "O -1.65 -2.62 -1.08 → -1.66 -2.64 -1.09", "O 1.65 2.62 1.08 → 1.68 2.64 1.06", "O 3.09 -0.12 -1.08 → 3.06 -0.11 -1.07", "O 1.45 -2.74 1.08 → 1.45 -2.72 1.09"]}, "run_times": ["r²SCAN single point, in the DFT code, 2 runs (81 atoms): 10 to 14 s each on 16 vCPUs (AMD EPYC).", "HSE06 single point, in the DFT code, 2 runs (81 atoms): 39 to 67 s each on 16 vCPUs (AMD EPYC).", "RPA+ single point on r²SCAN's orbitals, in the DFT code, 2 runs (81 atoms): 483 to 510 s each on 32 vCPUs (AMD EPYC).", "RPA+ single point on HSE06's orbitals, in the DFT code, 2 runs (81 atoms): 612 to 683 s each on 32 vCPUs (AMD EPYC)."]}